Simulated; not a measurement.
{"series": "Guests as interstitials at the Σ3 (111)[1-10] symmetric tilt boundary of RuAl (CsCl type)", "what_changes": "the guest", "about": "These values are gathered from the members' own records, and the series may have further members that aren't given here. A pair of members is compared in the methods that have both. The methods disagree on it if two put it in opposite orders, each by more than any stated margin, and it's otherwise too close to tell if one is within that margin. Signs are counted likewise. A percentage is null where the mean size is within the margin. Agreement between methods doesn't show that they're right.", "quantities": [{"quantity": "segregation energy, in eV: the guest's lowest form at the boundary less its lowest in the bulk, so negative where it's bound", "methods_and_checks": ["r²SCAN relaxations, from a learned potential's search, with the other methods as single points on those structures, scaled to their own lattices. They're at 0 K, with one guest in a small periodic cell. A guest is kept to its named sort of site, in the bulk too, though it may prefer another. In our tests on 6 cases in conducting compounds, twice the area moved the lowest segregation energy by 0.03 eV on average (3% of the mean size, and at most 0.05 eV), and the change in the work of separation by 0.02 eV on average (2% of the mean size, and at most 0.03 eV). Harder searches on other potentials found a form over 0.05 eV lower, in the bulk or at the boundary, in 1 of 20 random cases, and on the faces in 1 of 20. The wider cells were of NiAl, RuAl and TiN, the searches were in those, ZrN and TaN, and neither had a silicide or an antisite. An added guest in a conducting compound has many forms. Too few measurements could be compared to pass or fail our segregation energies in conducting compounds. Against the only one, a loosely measured free energy in NiAl, r²SCAN bound the guest too strongly, by 438% of the measured size."], "members": [{"member": "H as an interstitial", "r²SCAN": -0.05, "PBEsol": -0.06, "RPBE": -0.05}, {"member": "B as an interstitial", "r²SCAN": -0.14, "PBEsol": -0.25, "RPBE": -0.11}, {"member": "C as an interstitial", "r²SCAN": 0.41, "PBEsol": 0.28, "RPBE": 0.33}, {"member": "N as an interstitial", "r²SCAN": 0.24, "PBEsol": 0.2, "RPBE": 0.16}, {"member": "O as an interstitial", "r²SCAN": -0.62, "PBEsol": -0.88, "RPBE": -0.84}, {"member": "F as an interstitial", "r²SCAN": -2.42, "PBEsol": -2.63, "RPBE": -2.44}], "agreement": {"margin": 0.05, "all methods": {"on_each_member's_sign": {"agree": 5, "disagree": 0, "too_close_to_tell": 1}, "on_each_pair's_order": {"agree": 15, "disagree": 0}}, "PBEsol against r²SCAN": {"on_each_member's_sign": {"agree": 5, "disagree": 0, "too_close_to_tell": 1}, "on_each_pair's_order": {"agree": 15, "disagree": 0}, "mean_difference": -0.127, "mean_absolute_difference_as_percent_of_the_mean_size": 19.6, "mean_absolute_difference_in_changes_between_members_as_percent_of_their_mean_size": 10.6}, "RPBE against r²SCAN": {"on_each_member's_sign": {"agree": 5, "disagree": 0, "too_close_to_tell": 1}, "on_each_pair's_order": {"agree": 15, "disagree": 0}, "mean_difference": -0.0617, "mean_absolute_difference_as_percent_of_the_mean_size": 11.1, "mean_absolute_difference_in_changes_between_members_as_percent_of_their_mean_size": 9.2}}}, {"quantity": "change in the ideal work of separation, in eV for each guest, when the boundary is parted into two free faces, with the guest in its lowest form on or just under either face", "methods_and_checks": ["r²SCAN relaxations, from a learned potential's search, with the other methods as single points on those structures, scaled to their own lattices. They're at 0 K, with one guest in a small periodic cell. A guest is kept to its named sort of site, in the bulk too, though it may prefer another. In our tests on 6 cases in conducting compounds, twice the area moved the lowest segregation energy by 0.03 eV on average (3% of the mean size, and at most 0.05 eV), and the change in the work of separation by 0.02 eV on average (2% of the mean size, and at most 0.03 eV). Harder searches on other potentials found a form over 0.05 eV lower, in the bulk or at the boundary, in 1 of 20 random cases, and on the faces in 1 of 20. The wider cells were of NiAl, RuAl and TiN, the searches were in those, ZrN and TaN, and neither had a silicide or an antisite. An added guest in a conducting compound has many forms. Too few measurements could be compared to pass or fail our changes to cohesion in conducting compounds. r²SCAN had the right sign for 0 of 2 guests that mechanical tests find to strengthen NiAl's boundaries, or for 2 of 2 with the guest left where the cut finds it. No other compound was checked."], "members": [{"member": "H as an interstitial", "note": "In r²SCAN, PBEsol and RPBE, on the faces, the cell without the guest is magnetic, and the guest can change its moments. So its faces are metastable, and the value of a guest that disturbs them is unsure by up to about 0.8 eV. ", "r²SCAN": -1.17, "PBEsol": -1.11, "RPBE": -1.1}, {"member": "B as an interstitial", "note": "Relaxed again without the guest, the host of the lowest form on the faces ends in another form, 0.12 eV below the clean parted cell in r²SCAN. The guest's energies there count from that host. If it takes that form only once the guest has gone, they're too high by as much. In r²SCAN and RPBE, on the faces, the cell without the guest is magnetic, which may be an artefact. So its faces are metastable, and the value of a guest that disturbs them is unsure by up to about 0.8 eV. ", "r²SCAN": -1.86, "PBEsol": -1.57, "RPBE": -1.59}, {"member": "C as an interstitial", "note": "Relaxed again without the guest, the host of the lowest form on the faces ends in another form, 0.62 eV below the clean parted cell in r²SCAN. The guest's energies there count from that host. If it takes that form only once the guest has gone, they're too high by as much. In r²SCAN, PBEsol and RPBE, on the faces, the cell without the guest is magnetic, and the guest can change its moments. So its faces are metastable, and the value of a guest that disturbs them is unsure by up to about 0.8 eV. ", "r²SCAN": -1.92, "PBEsol": -1.91, "RPBE": -1.96}, {"member": "N as an interstitial", "note": "Relaxed again without the guest, the host of the lowest form on the faces ends in another form, 0.62 eV below the clean parted cell in r²SCAN. The guest's energies there count from that host. If it takes that form only once the guest has gone, they're too high by as much. In r²SCAN, PBEsol and RPBE, on the faces, the cell without the guest is magnetic, and the guest can change its moments. So its faces are metastable, and the value of a guest that disturbs them is unsure by up to about 0.8 eV. ", "r²SCAN": -1.87, "PBEsol": -2.09, "RPBE": -2.04}, {"member": "O as an interstitial", "note": "Relaxed again without the guest, the host of the lowest form on the faces ends in another form, 0.12 eV below the clean parted cell in r²SCAN. The guest's energies there count from that host. If it takes that form only once the guest has gone, they're too high by as much. In r²SCAN and RPBE, on the faces, the cell without the guest is magnetic, which may be an artefact. In r²SCAN, PBEsol and RPBE, on the faces, the cell without the guest is magnetic, and the guest can change its moments. So its faces are metastable, and the value of a guest that disturbs them is unsure by up to about 0.8 eV. ", "r²SCAN": -1.95, "PBEsol": -1.77, "RPBE": -1.92}, {"member": "F as an interstitial", "note": "Relaxed again without the guest, the host of the lowest form on the faces ends in another form, 0.12 eV below the clean parted cell in r²SCAN. The guest's energies there count from that host. If it takes that form only once the guest has gone, they're too high by as much. In r²SCAN and RPBE, on the faces, the cell without the guest is magnetic, which may be an artefact. In r²SCAN, PBEsol and RPBE, on the faces, the cell without the guest is magnetic, and the guest can change its moments. So its faces are metastable, and the value of a guest that disturbs them is unsure by up to about 0.8 eV. ", "r²SCAN": -2.97, "PBEsol": -2.78, "RPBE": -3.05}], "agreement": {"margin": 0.05, "all methods": {"on_each_member's_sign": {"agree": 6, "disagree": 0}, "on_each_pair's_order": {"agree": 11, "disagree": 1, "too_close_to_tell": 3}}, "PBEsol against r²SCAN": {"on_each_member's_sign": {"agree": 6, "disagree": 0}, "on_each_pair's_order": {"agree": 11, "disagree": 1, "too_close_to_tell": 3}, "mean_difference": 0.085, "mean_absolute_difference_as_percent_of_the_mean_size": 8.1, "mean_absolute_difference_in_changes_between_members_as_percent_of_their_mean_size": 34.4}, "RPBE against r²SCAN": {"on_each_member's_sign": {"agree": 6, "disagree": 0}, "on_each_pair's_order": {"agree": 11, "disagree": 1, "too_close_to_tell": 3}, "mean_difference": 0.0133, "mean_absolute_difference_as_percent_of_the_mean_size": 5.6, "mean_absolute_difference_in_changes_between_members_as_percent_of_their_mean_size": 29.2}}}]}